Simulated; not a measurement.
{"formula": "NaCoF3", "space_group": "Cmcm", "property": "phonon spectrum", "method": {"name": "harmonic phonons by finite displacements in r²SCAN+U", "program": "The DFT code for the forces and phonopy 4.13 for the interpolation, with our own scripts for the force constants and sums", "known_error": "In our tests of r²SCAN on magnetic insulators, mostly with a U, the highest optical frequency at Γ, without any longitudinal shift, was typically 1% from the measured one and at worst 35% (17 crystals), and the entropy, which lacks the spins' part, up to 22% too low (4)."}, "notes": ["The force constants are from frozen waves at 12 distinct wavevectors, on a superlattice that is at least 12 Å across.", "The LO–TO splitting is from Born charges and ε∞ found by perturbation theory with PBEsol+U, on the crystal as relaxed in PBEsol+U, with a U of 3.32 eV on Co, so the longitudinal modes and the highest frequency are less sure than the rest.", "The optical frequencies at Γ are without the shift of the longitudinal modes.", "The sums over the modes are given whether or not the crystal survives to each temperature, and leave out anharmonicity, thermal expansion and the spins' part.", "An instability between the calculated wavevectors could be missed, as could a weak one to a uniform strain.", "The Debye temperature is that of a Debye spectrum with the same mean frequency, and can lie far from the usual one, which rests on the sound waves.", "The dispersion's lines are in the reciprocal axes of the conventional cell, and run from Γ up to the wave that doubles the primitive cell. A point with * is interpolated, which is least sure for the lowest branches, and can make a real mode imaginary. At ζ = 0 the longitudinal modes have their shift for that direction.", "Wavevectors q are in the reciprocal axes of the conventional cell. After ≡ comes the shortest equivalent one.", "The remaining notes are on the crystal's structure and ground state.", "A real form can lie above another if it is made at high pressure or temperature. DFT can also misrank two forms, as r²SCAN puts rutile above anatase, and hcp Co above bcc.", "In our tests on five chlorides and bromides, the gap in r²SCAN with a U was up to 1.5 eV too narrow. We have tested no fluoride, whose gap may be several eV too narrow.", "r²SCAN+U can choose the wrong magnetic order, or give one to a crystal that really has none."], "values": {"has_imaginary_modes": false, "highest_frequency_cm-1": 521, "optical_frequencies_at_gamma_cm-1": [89, 100, 126, 138, 147, 157, 171, 189, 206, 215, 217, 226, 227, 245, 248, 256, 271, 289, 333, 335, 338, 342, 344, 388, 392, 430, 469], "highest_longitudinal_frequency_at_gamma_cm-1": 521, "frequencies_at_zone_boundary_cm-1": {"q = (1, 0, 0) ≡ (0, 1, 0)": [43, 77, 92, 102, 116, 121, 123, 124, 145, 156, 169, 172, 220, 226, 228, 230, 241, 244, 248, 294, 298, 330, 345, 350, 350, 384, 410, 434, 447, 460], "q = (0, 0, 1/2)": [51, 51, 61, 61, 117, 117, 147, 147, 160, 160, 206, 206, 224, 224, 236, 236, 252, 252, 273, 273, 292, 292, 340, 340, 350, 350, 388, 388, 501, 501], "q = (1, 0, 1/2) ≡ (0, 1, 1/2)": [85, 85, 88, 88, 101, 101, 136, 136, 154, 154, 168, 168, 213, 213, 232, 232, 243, 243, 300, 300, 305, 305, 337, 337, 347, 347, 421, 421, 472, 472], "q = (1/2, 1/2, 0)": [108, 116, 124, 126, 146, 152, 158, 175, 181, 195, 207, 223, 228, 236, 242, 259, 268, 269, 281, 285, 305, 307, 311, 336, 352, 377, 399, 404, 427, 457], "q = (1/2, 1/2, 1/2)": [113, 113, 135, 135, 138, 138, 171, 171, 186, 186, 218, 218, 236, 236, 254, 254, 267, 267, 282, 282, 300, 300, 340, 340, 345, 345, 389, 389, 456, 456]}, "dispersion_cm-1": {"(ζ, 0, 0)": {"ζ = 0": [0, 0, 0, 89, 100, 126, 138, 147, 160, 171, 189, 206, 215, 217, 226, 227, 245, 256, 264, 271, 289, 333, 335, 338, 344, 388, 392, 430, 469, 483], "ζ = 1/2": [108, 117, 124, 125, 141, 157, 160, 174, 180, 190, 214, 217, 229, 242, 242, 262, 262, 269, 280, 282, 299, 309, 313, 339, 360, 375, 384, 412, 426, 457], "ζ = 1": [43, 77, 92, 102, 116, 121, 123, 124, 145, 156, 169, 172, 220, 226, 228, 230, 241, 244, 248, 294, 298, 330, 345, 350, 350, 384, 410, 434, 447, 460]}, "(0, ζ, 0)": {"ζ = 0": [0, 0, 0, 89, 100, 126, 138, 147, 157, 171, 192, 206, 215, 226, 227, 245, 248, 251, 256, 283, 289, 335, 338, 342, 344, 378, 388, 430, 451, 469], "ζ = 1/2": [34, 49, 77, 95, 95, 127, 128, 140, 149, 161, 175, 185, 223, 231, 235, 238, 240, 246, 254, 282, 307, 310, 342, 346, 368, 371, 399, 431, 454, 465], "ζ = 1": [43, 77, 92, 102, 116, 121, 123, 124, 145, 156, 169, 172, 220, 226, 228, 230, 241, 244, 248, 294, 298, 330, 345, 350, 350, 384, 410, 434, 447, 460]}, "(0, 0, ζ)": {"ζ = 0": [0, 0, 0, 89, 112, 126, 138, 157, 167, 171, 189, 206, 217, 226, 227, 245, 248, 256, 256, 271, 289, 333, 338, 342, 344, 349, 388, 392, 469, 521], "ζ = 1/4*": [26, 28, 64, 76, 95, 135, 138, 154, 159, 175, 191, 210, 219, 225, 230, 243, 249, 255, 263, 272, 286, 318, 339, 342, 347, 350, 388, 389, 481, 516], "ζ = 1/2": [51, 51, 61, 61, 117, 117, 147, 147, 160, 160, 206, 206, 224, 224, 236, 236, 252, 252, 273, 273, 292, 292, 340, 340, 350, 350, 388, 388, 501, 501]}}, "density_of_states": {"bin_width_cm-1": 40, "percent_of_modes": [0, 3, 10, 13, 11, 13, 13, 12, 10, 7, 3, 5, 1]}, "mean_frequency_cm-1": 248, "mean_frequency_by_element_cm-1": {"Na": 184, "Co": 222, "F": 279}, "debye_temperature_of_the_mean_frequency_K": 476, "widest_gap_cm-1": 0, "zero_point_energy_meV_per_atom": 46.2, "vibrational_free_energy_meV_per_atom": {"50 K": 46, "100 K": 44, "200 K": 32, "298 K": 11, "600 K": -95, "1000 K": -293}, "vibrational_entropy_J_per_K_mol_atoms": {"50 K": 1.4, "100 K": 6.2, "200 K": 16.6, "298 K": 24.8, "600 K": 41.0, "1000 K": 53.5}, "isochoric_heat_capacity_J_per_K_mol_atoms": {"50 K": 3.6, "100 K": 10.8, "200 K": 18.9, "298 K": 21.8, "600 K": 24.1, "1000 K": 24.6}, "isochoric_specific_heat_at_298_K_J_per_g_K": 0.786, "mean_on_site_force_constant_N_per_m": {"Na": 52, "Co": 216, "F": 99}, "rms_displacement_along_one_axis_at_298_K_Å": {"Na": 0.126, "Co": 0.086, "F": 0.105}, "rms_displacement_along_one_axis_at_0_K_Å": {"Na": 0.068, "Co": 0.042, "F": 0.062}, "rms_displacement_by_axis_at_298_K_Å": {"Na": {"a": 0.106, "b": 0.113, "c": 0.153}, "Co": {"a": 0.078, "b": 0.094, "c": 0.085}, "F": {"a": 0.1, "b": 0.106, "c": 0.109}}}, "structure": {"cell": {"a": 3.064, "b": 9.943, "c": 7.483}, "sites": [["Na", "4c", 0, 0.2528, 0.25], ["Co", "4a", 0, 0, 0], ["F", "4c", 0, 0.9219, 0.25], ["F", "8f", 0, 0.3696, 0.5613]], "relaxed_in": "r²SCAN+U (U = 2.3 eV on Co)", "starting_structure": "a calculated one from the Materials Project"}, "ground_state": {"method": "r²SCAN+U", "program": "dft", "energy_above_hull_meV_per_atom": 15, "magnetic_order": "antiferromagnetic"}, "notes_on_the_results": {"notes": ["The zone's boundary is listed only where a wave doubles the cell. The softest mode there has 43% of its kinetic energy on Co, 42% on F and 14% on Na, and moves the atoms mostly along c.", "The spectrum has no gap wider than 6 cm⁻¹.", "The forces are those of its calculated antiferromagnetic order at 0 K.", "The remaining notes are on the crystal's structure and ground state.", "The crystal lies 15 meV per atom above another structure of this formula, a measured one (COD 1546379) in space group Pnma."]}, "run_times": {"this_property": ["r²SCAN+U single point, 13 runs (10 atoms, 96 k-points, spin-polarised): 33 to 86 s each on 4 vCPUs (Intel Xeon), summing to 11 min.", "r²SCAN+U single point, 85 runs (spin-polarised): from 12 s (20 atoms, 48 k-points) to 4.6 min (40 atoms, 24 k-points) on 16 vCPUs, summing to 89 min.", "PBEsol+U single point, 5 runs (10 atoms, spin-polarised): from 8 s (48 k-points, light settings) to 35 s (400 k-points) on 4 vCPUs (Intel Xeon), summing to 86 s.", "PBEsol+U search for the lowest filling of the orbitals, 2 runs (10 atoms, 24 k-points, spin-polarised, light settings): 6 to 62 s each on 4 vCPUs (Intel Xeon).", "PBEsol+U relaxation (10 atoms, 96 k-points, spin-polarised, 6 steps): 30 s on 4 vCPUs (Intel Xeon).", "PBEsol+U single point with band energies, 2 runs (10 atoms, 400 k-points, spin-polarised): 13 s (bands at 40 k-points) and 17 s (bands at 141 k-points) on 16 vCPUs (Intel Xeon).", "PBEsol+U DFPT permittivity and Born charges with their ground state (10 atoms, 96 k-points, further k-points of its own for the field's response, spin-polarised): 35 s on 16 vCPUs (AMD EPYC).", "phonopy, phonon spectrum and thermal properties from given force constants (10 atoms): 3 s on 4 vCPUs (AMD EPYC).", "phonopy, phonon density of states from given force constants (10 atoms): 3 s on 4 vCPUs (AMD EPYC).", "phonopy, phonon dispersion from given force constants (10 atoms): 2 s on 4 vCPUs (AMD EPYC).", "Together these used 25 vCPU-hours."]}}